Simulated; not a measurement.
{"formula": "LaVO4", "space_group": "P2_1/c", "property": "relaxed structure and ground state", "method": {"name": "r²SCAN", "program": "VASP 6.6.1", "in_general": "The crystal is relaxed with density functional theory in VASP, a plane-wave PAW code, using r²SCAN, a meta-GGA functional, with spin. DFT starts from a learned potential's guess (PET-MAD or PET-OMat) where that lies near the starting structure, and from the starting structure too where the guess goes far. A few collinear magnetic orders are tried wherever a moment survives, and the relaxation keeps the starting symmetry unless such an order lowers it. All this is at 0 K, for perfectly ordered crystals, without zero-point energy, spin–orbit coupling, a Hubbard U or long-range dispersion forces. VASP gives the energies, forces and stresses, and our own optimiser moves the atoms and the cell, with the stress corrected for the finite cutoff."}, "values": {"volume_Å3_per_atom": 13.91, "density_g_per_cm3": 5.05, "formation_energy_eV_per_atom": -3.291, "cohesive_energy_eV_per_atom": 6.59, "band_gap_eV": 3.93, "least_direct_gap_eV": 4.02, "magnetic_order": "none"}, "structure": {"cell": {"a": 6.721, "b": 7.285, "c": 8.395, "beta": 125.71}, "sites": [["La", "4e", 0.1756, 0.1564, 0.2782], ["V", "4e", 0.3138, 0.665, 0.1988], ["O", "4e", 0.1115, 0.656, 0.6141], ["O", "4e", 0.1814, 0.0016, 0.7541], ["O", "4e", 0.3424, 0.6055, 0.018], ["O", "4e", 0.3908, 0.2203, 0.1184]], "relaxed_in": "r²SCAN", "starting_structure": "a measured one from the Crystallography Open Database", "before_relaxation": {"space_group": "P2_1/c", "cell": {"a": 6.725, "b": 7.283, "c": 8.399, "beta": 125.8}, "sites": [["La", "4e", 0.1726, 0.1572, 0.2762], ["V", "4e", 0.3143, 0.6648, 0.1992], ["O", "4e", 0.1102, 0.6564, 0.6143], ["O", "4e", 0.1829, 0.0021, 0.7554], ["O", "4e", 0.3413, 0.605, 0.0171], ["O", "4e", 0.3902, 0.2205, 0.1179]]}}, "measured": ["Measured at an unlisted temperature: a = 6.725 Å, b = 7.283 Å, c = 8.399 Å and β = 125.80° (Journal of Applied Crystallography, 2010; COD 2300278). The relaxed volume is the same. In the measured cell, the relaxed fractional coordinates put every atom within 0.02 Å of its measured place."], "notes_on_the_results": {"notes": ["Relaxed LaVO₄: space group P2_1/c, 24 atoms in the primitive cell, 13.91 Å³ per atom, 5.05 g/cm³", "Neighbours: La has 9 O at 2.50 to 2.91 Å [1 more O at 3.35 Å]. V has 4 O at 1.69 to 1.72 Å [VO₄ tetrahedron, angles 101 to 116°]. O1 has 1 V at 1.71 Å and 3 La (1 at 2.56, 1 at 2.67 and 1 at 2.91 Å). O2 has 1 V at 1.72 Å and 2 La at 2.50 and 2.53 Å. O3 has 1 V at 1.69 Å and 2 La at 2.51 and 2.66 Å. O4 has 1 V at 1.70 Å and 2 La at 2.50 and 2.52 Å. The shortest La–V distance is 3.32 Å.", "Formation energy: −3.291 eV per atom, from double hcp La (space group P6_3/mmc), bcc V (space group Im-3m) and O₂ molecules.", "Magnetism: no moments survive from a start with parallel spins.", "Band gap (r²SCAN): 3.93 eV, indirect, from the zone-boundary point k = (0.5, 0, 0) to a point near k = (0.49, 0.36, 0). The least direct gap is 4.02 eV, at a point near k = (0.33, 0.11, 0.2). Here k is in the reciprocal axes of the conventional cell."]}, "run_times": {"this_calculation": ["The learned potential PET-OMat, first guess at the structure, which DFT may not use (24 atoms): 13 s on 4 vCPUs (AMD EPYC).", "VASP, r²SCAN single point (24 atoms, 16 k-points, spin-polarised, light settings): 14 min on 4 vCPUs (AMD EPYC).", "VASP, r²SCAN single point (24 atoms, 60 k-points): 15 min on 16 vCPUs (AMD EPYC).", "The learned potential PET-OMat, finite-difference Hessian to precondition DFT's relaxation (24 atoms): 11 s on 4 vCPUs (Intel Xeon).", "VASP, r²SCAN relaxation (24 atoms, 16 k-points, 4 steps): 31 min on 16 vCPUs (AMD EPYC).", "VASP, r²SCAN single point with band energies (24 atoms, 36 k-points, bands at 135 k-points): 59 min on 16 vCPUs (AMD EPYC).", "Together these used 29 vCPU-hours."]}}